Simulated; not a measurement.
{"formula": "LaMg2Cu2", "space_group": "C2/m", "property": "Bader charges", "method": {"name": "r²SCAN, with Bader's analysis of the density", "program": "our DFT code", "known_error": "In our tests on over 100 crystals, our DFT code's and VASP's mean charges of an element differed by 0.01 e in the median, and by about 0.3 e at most, in perchlorates, where our DFT code's match a calculation with all the electrons."}, "notes": ["A Bader charge is not an oxidation state: in a salt it's usually smaller, and in an alloy it also counts how the atoms share the space.", "Our own script averages the atoms' charges, and gives any maximum of the density on a bond between two like atoms of a non-metal or metalloid to those atoms.", "Electrons between the atoms, as in an electride, count as an atom's unless the density has a maximum there."], "structure": {"cell": {"a": 10.212, "b": 4.167, "c": 5.239, "beta": 102.59}, "sites": [["La", "2a", 0, 0, 0], ["Mg", "4i", 0.3453, 0, 0.4211], ["Cu", "4i", 0.2746, 0, 0.8865]], "relaxed_in": "r²SCAN", "starting_structure": "a calculated one from the Alexandria database"}, "values": {"mean_charges_e": {"La": 1.29, "Mg": 1.0, "Cu": -1.65}, "mean_basin_volumes_Å3": {"La": 25.8, "Mg": 13.3, "Cu": 28.2}}, "ground_state": {"method": "r²SCAN", "program": "our DFT code", "energy_above_hull_meV_per_atom": 13, "magnetic_order": "none"}, "run_times": {"this_property": ["Our DFT code, r²SCAN single point with Bader charges (5 atoms, 768 k-points): 25 s on 4 vCPUs (AMD EPYC)."]}}